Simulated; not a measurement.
{"series": "Ru(CH2CHCHCH2)(CO)3* + O* → Ru(CH2CHCHCH)(CO)3* + OH* on Ru(0001)", "what_changes": "the layer that covers the face", "about": "These values are gathered from the members' own records, and the series may have further members that aren't given here. A pair of members is compared in the methods that have both. The methods disagree on it if two put it in opposite orders, each by more than any stated margin, and it's otherwise too close to tell if one is within that margin. Signs are counted likewise. A percentage is null where the mean size is within the margin. Agreement between methods doesn't show that they're right.", "quantities": [{"quantity": "the top above the reactants, in eV", "methods_and_checks": ["Plane-wave PAW DFT. rev-vdW-DF2 made the structures and vibrations, from starts that learned potentials proposed, and r²SCAN+rVV10, optB88-vdW and RPBE are single points on those structures. optB88-vdW is close kin to rev-vdW-DF2, so their agreement shows little. RPBE has no dispersion, so it binds large fragments too weakly, to the slab and to each other. A star marks what is adsorbed. Energies are electronic, with no zero-point energy unless they say so. PET-MAD ran with D3 dispersion. A covered cell keeps its whole layer, and no barrier to getting through that is counted. Against 15 barriers of small molecules on Ru, Rh, Ir and NiAl, derived from measurements (three are those of functionals that match molecular beams, one of them RPBE), the mean absolute error was 0.41 eV (46% of the mean size) in rev-vdW-DF2, 0.50 (55%) in r²SCAN+rVV10, 0.35 (39%) in optB88-vdW and 0.16 (18%) in RPBE. On average rev-vdW-DF2 put the 7 from the gas 0.56 eV (77%) too low, the 5 splittings on the surface 0.29 eV (31%) too low and the 3 recombinations 0.28 eV (22%) too high. In rev-vdW-DF2, 29 differences between them of over 0.2 eV (0.87 on average) were 58% off, and 86% had the right sign. So rev-vdW-DF2 missed our pass mark (0.2 eV and 25%, with differences under 50% off and 85% right in sign). RPBE met it. Trends between faces are barely tested. No measured case had a halogen, a precursor or a large ligand, or was on Mo or a silicide. That check is of clean faces. Among spectators only two values were checked, water's binding among O on Ru and CO's barrier to burning among O on Rh (with 0.44 of a layer, against the measured 0.5), and the mean absolute error was 0.18 eV (20% of the mean size) in rev-vdW-DF2, 0.33 (37%) in r²SCAN+rVV10, 0.18 (21%) in optB88-vdW and 0.27 (30%) in RPBE. These are too few for a pass."], "members": [{"member": "none", "r²SCAN+rVV10": 2.83, "optB88-vdW": 2.47, "RPBE": 2.33}, {"member": "O*, 16 in the cell, or 10.1 a nm²", "note": "Its own record lists doubts.", "rev-vdW-DF2": 1.72, "r²SCAN+rVV10": 2.05, "optB88-vdW": 1.53, "RPBE": 0.62}]}]}